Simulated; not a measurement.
{"formula": "Cs4HF3", "space_group": "Pm-3m", "property": "relaxed structure and formation energy", "method": {"name": "r²SCAN+rVV10", "program": "dft"}, "notes": ["A learned potential took the relaxation's first steps, and DFT finished it. No distortion of lower symmetry was looked for, except any that an order of spins or orbitals brings, so the crystal may be unstable against one.", "The hull is built from a list of measured and predicted phases of these elements, in the same method. Most of those were relaxed by a learned potential and then loosely by DFT, which in a few left the potential's cell as it was.", "A label such as Cs1 counts that element's sites, in the structure's order.", "The formation energy is relative to bcc Cs, H₂ molecules and F₂ molecules.", "Our list of phases has no other structure of this formula, so none was compared.", "The gap in r²SCAN+rVV10 is typically 20 to 30% too narrow, by our tests."], "values": {"formation_energy_eV_per_atom": -2.257, "energy_above_hull_meV_per_atom": 7, "cohesive_energy_eV_per_atom": 3.27, "band_gap_eV": 2.97, "gap_is_direct": false, "least_direct_gap_eV": 3.17, "density_g_per_cm3": 4.54, "volume_Å3_per_atom": 26.97, "magnetic_order": "none", "dimensions_of_bonding": 3, "is_polar": false, "nearest_neighbours_Å": {"Cs–F": 3.0, "Cs–H": 3.0}, "neighbours": {"Cs1": "6 F at 3.00 Å [CsF₆ octahedron]", "Cs2": "2 H at 3.00 Å and 4 F at 3.00 Å [CsH₂F₄ octahedron]", "H": "6 Cs at 3.00 Å", "F": "6 Cs at 3.00 Å"}, "lowest_mixture_of_other_formulas": [{"formula": "CsF", "space_group": "Fm-3m", "share_of_atoms": 0.75, "formation_energy_eV_per_atom": -2.919, "structure_is_from": "the Materials Project"}, {"formula": "CsH", "space_group": "Pm-3m", "share_of_atoms": 0.25, "formation_energy_eV_per_atom": -0.3, "structure_is_from": "the Materials Project"}], "energy_above_that_mixture_meV_per_atom": 7}, "structure": {"cell": {"a": 5.998}, "sites": [["Cs", "1a", 0, 0, 0], ["Cs", "3c", 0, 0.5, 0.5], ["H", "1b", 0.5, 0.5, 0.5], ["F", "3d", 0.5, 0, 0]], "relaxed_in": "r²SCAN+rVV10", "before_relaxation": {"source": "a calculated one from the Alexandria database", "space_group": "Pm-3m", "cell": {"a": 6.16}, "sites": [["Cs", "1a", 0, 0, 0], ["Cs", "3c", 0, 0.5, 0.5], ["H", "1b", 0.5, 0.5, 0.5], ["F", "3d", 0.5, 0, 0]]}}, "notes_on_the_results": {"notes": ["The CsH in the mixture lies 7 meV per atom below a measured form, which is in space group Fm-3m (COD 9008622).", "The relaxed crystal is itself among the listed phases, one from Alexandria.", "No moments survive from a start with parallel spins.", "The band gap is indirect, from R to Γ. The least direct gap lies at R."], "on_the_method": {"known_error": "On compounds with a large volume per atom in our tests, it missed measured formation enthalpies by 0.06 eV per atom and volumes by 1.7% on average. Its competing phases and elements may have used any of our builds. Put on one zero, their energies agreed within 0.13 meV per atom in nine of ten, but about one magnetic run in fifty ended in another state."}}, "run_times": {"relaxation_and_ground_state": ["The learned potential PET-MAD, first guess at the structure, which DFT may not use (8 atoms): 12 s on 4 vCPUs (AMD EPYC).", "r²SCAN+rVV10 single point, 2 runs (8 atoms): 7 s (54 k-points, spin-polarised) and 7 s (256 k-points) on 4 vCPUs.", "r²SCAN+rVV10 relaxation (8 atoms, 54 k-points, 4 steps): 7 s on 4 vCPUs (Intel Xeon).", "r²SCAN+rVV10 single point with band energies, 2 runs (8 atoms, 54 k-points): 6 s (bands at 19 k-points) and 6 s (bands at 4 k-points) on 4 vCPUs.", "Together these used 3.0 vCPU-minutes."]}}